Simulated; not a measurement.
{"formula": "Ra3CdSi2O8", "space_group": "P-3m1", "property": "spin–orbit splittings at the band edges", "method": {"name": "r²SCAN with spin–orbit coupling", "program": "dft", "known_error": "In our tests on 11 semiconductors with no atom heavier than tellurium, r²SCAN's split-off energies were typically 5% under the measured ones (in Carrier and Wei, arXiv:cond-mat/0403409), while its gaps are usually too narrow, and its spin splittings have had only one test against measurement (Sakano et al., arXiv:1205.3005)."}, "notes": ["The bands, and so the gap, were made self-consistent with spin–orbit coupling, with no atom moved.", "The crystal has an inversion, which with time reversal keeps every level twofold, so no band's spins are split.", "The remaining notes are on the crystal's structure and ground state.", "Nearly all the compounds of Ra from which the hull is built are copies of like elements' compounds, so a missing competing phase is likelier than usual.", "The gap in r²SCAN is typically 20 to 30% too narrow, by our tests."], "structure": {"cell": {"a": 5.828, "c": 7.553}, "sites": [["Ra", "1a", 0, 0, 0], ["Ra", "2d", "1/3", "2/3", 0.3249], ["Cd", "1b", 0, 0, 0.5], ["Si", "2d", "1/3", "2/3", 0.7696], ["O", "2d", "1/3", "2/3", 0.9818], ["O", "6i", 0.1809, 0.8191, 0.6893]], "relaxed_in": "r²SCAN", "starting_structure": "a guess, made by putting other elements into another crystal's structure, with its cell estimated from like compounds, by learned potentials and a fit to DFT's volumes"}, "values": {"r²SCAN_gap_without_the_coupling_eV": 4.03, "r²SCAN_gap_with_the_coupling_eV": 4.03, "valence_top_at": "K", "conduction_bottom_at": "Γ", "valence_spin_splitting_meV": 0, "valence_spin_splitting_coefficient_α_eV_Å": 0, "conduction_spin_splitting_meV": 0, "conduction_spin_splitting_coefficient_α_eV_Å": 0}, "ground_state": {"method": "r²SCAN", "program": "dft", "energy_above_hull_meV_per_atom": 1, "magnetic_order": "none"}, "notes_on_the_results": {"notes": ["Without the coupling, neither edge is a threefold level that lies clear of the other bands, so no split-off energy is given."]}, "run_times": {"this_property": ["r²SCAN+SOC single point with band energies (14 atoms, 48 k-points, with a search for the band edges over many further k-points): 4.4 min on 16 vCPUs (Intel Xeon)."]}}